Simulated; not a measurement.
{"formula": "C11H11CdN3O8", "space_group": "P-1", "property": "band gap under pressure", "method": {"name": "r²SCAN+rVV10, from cells of slightly less and more volume with the shape and atoms relaxed, at 0 K", "program": "dft", "known_error": "In our tests of r²SCAN on nine mostly stiff crystals without moments, the gap's dE/d ln V was on average 1.0 eV from the measured one and its dE/dP 7 meV per GPa, though a soft crystal's error per GPa can be many times that."}, "notes": ["Its molecules, chains or layers are only weakly bound to one another, so the modulus, and any slope per GPa, is rough.", "The remaining notes are on the crystal's structure and ground state.", "The gap in r²SCAN+rVV10 is typically 20 to 30% too narrow, by our tests."], "values": {"gap_slope_with_pressure_meV_per_GPa": -164, "gap_slope_with_log_volume_eV": 2.6, "least_direct_gap_slope_with_log_volume_eV": 2.56, "hydrostatic_bulk_modulus_GPa": 15.9}, "structure": {"cell": {"a": 8.944, "b": 9.408, "c": 9.417, "alpha": 115.02, "beta": 103.81, "gamma": 101.1}, "sites": [["Cd", "2i", 0.0336, 0.1915, 0.4623], ["C", "2i", 0.1176, 0.9138, 0.2826], ["C", "2i", 0.1411, 0.6769, 0.0425], ["C", "2i", 0.1487, 0.434, 0.7934], ["C", "2i", 0.1916, 0.7822, 0.215], ["C", "2i", 0.2083, 0.5524, 0.9783], ["C", "2i", 0.3153, 0.7686, 0.3255], ["C", "2i", 0.3008, 0.7562, 0.6918], ["C", "2i", 0.3287, 0.5348, 0.0881], ["C", "2i", 0.3408, 0.0186, 0.776], ["C", "2i", 0.3816, 0.6453, 0.2588], ["C", "2i", 0.4889, 0.0038, 0.8341], ["O", "2i", 0.0419, 0.4525, 0.6941], ["O", "2i", 0.0488, 0.9636, 0.1879], ["O", "2i", 0.1291, 0.9738, 0.4341], ["O", "2i", 0.1372, 0.3691, 0.3728], ["O", "2i", 0.2046, 0.3159, 0.743], ["O", "2i", 0.217, 0.1729, 0.1092], ["O", "2i", 0.4053, 0.2464, 0.4907], ["O", "2i", 0.4651, 0.5042, 0.6768], ["N", "2i", 0.2242, 0.8629, 0.6879], ["N", "2i", 0.4611, 0.8382, 0.7801], ["N", "2i", 0.5133, 0.6302, 0.3724], ["H", "2i", 0.0476, 0.6912, 0.9575], ["H", "2i", 0.0634, 0.4208, 0.3343], ["H", "2i", 0.1451, 0.1427, -0.0021], ["H", "2i", 0.1637, 0.0841, 0.1273], ["H", "2i", 0.177, 0.315, 0.2821], ["H", "2i", 0.2465, 0.6228, 0.6295], ["H", "2i", 0.3098, 0.1276, 0.7887], ["H", "2i", 0.3583, 0.8527, 0.4594], ["H", "2i", 0.381, 0.4378, 0.0411], ["H", "2i", 0.3914, 0.9054, 0.0887], ["H", "2i", 0.4495, 0.2104, 0.1964]], "relaxed_in": "r²SCAN+rVV10", "starting_structure": "a measured one from the Crystallography Open Database"}, "ground_state": {"method": "r²SCAN+rVV10", "program": "dft", "energy_above_hull_meV_per_atom": 261, "band_gap_eV": 2.24, "magnetic_order": "none"}, "notes_on_the_results": {"notes": ["With 2% less and more volume (steps of 0.02 in ln V), and the shape and atoms relaxed, the pressure changes by +0.34 and −0.30 GPa, which is a bulk modulus of 15.9 GPa. Each 1% of volume changes a by 0.46%, b by 0.13% and c by 0.65%, and the angles too.", "The r²SCAN+rVV10 gap changes by −55 meV when squeezed and by +48 meV when stretched, so dE/d ln V is 2.60 eV and dE/dP is −163.5 meV per GPa.", "The least direct gap changes by −57 meV when squeezed and by +45 meV when stretched, so its dE/d ln V is 2.56 eV and its dE/dP is −161.3 meV per GPa.", "The remaining notes are on the crystal's structure and ground state.", "Its volume ends 7% smaller than in the measured structure from which it began. The calculation leaves out thermal and zero-point expansion."]}, "run_times": {"this_property": ["r²SCAN+rVV10 relaxation in a fixed cell, 11 runs (68 atoms, 64 k-points): from 31 s (1 step) to 5.6 min (10 steps) on 16 vCPUs, summing to 29 min.", "r²SCAN+rVV10 single point with band energies, 3 runs (68 atoms, 18 k-points): from 16 s to 33 s (both of those: bands at 64 k-points) on 16 vCPUs, summing to 75 s.", "Together these used 8.0 vCPU-hours."]}}